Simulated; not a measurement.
{"formula": "CrTaF6", "space_group": "Fm-3m", "property": "band gap and magnetic moments under pressure", "method": {"name": "r²SCAN+U (U = 1 eV on Cr), from cells of slightly less and more volume with the shape and atoms relaxed, at 0 K", "program": "dft", "known_error": "In our tests of r²SCAN on nine mostly stiff crystals without moments, the gap's dE/d ln V was on average 1.0 eV from the measured one and its dE/dP 7 meV per GPa, though a soft crystal's error per GPa can be many times that, and those tests say nothing of a magnet's slopes."}, "notes": ["The remaining notes are on the crystal's structure and ground state.", "The ground state's two gaps alone don't show whether spin–orbit coupling has inverted the bands.", "In our tests on five chlorides and bromides, the gap in r²SCAN with a U was up to 1.5 eV too narrow. We have tested no fluoride, whose gap may be several eV too narrow.", "r²SCAN+U can choose the wrong magnetic order, or give one to a crystal that really has none."], "caution": "Some of these results are doubtful; see the notes after them.", "values": {"gap_slope_with_pressure_meV_per_GPa": -103, "gap_slope_with_log_volume_eV": 3.38, "least_direct_gap_slope_with_log_volume_eV": 3.38, "log_moment_slope_with_log_volume": 0.17, "hydrostatic_bulk_modulus_GPa": 32.8}, "structure": {"cell": {"a": 8.435}, "sites": [["Cr", "4a", 0, 0, 0], ["Ta", "4b", 0.5, 0.5, 0.5], ["F", "24e", 0.2722, 0, 0]], "relaxed_in": "r²SCAN+U (U = 1 eV on Cr)", "starting_structure": "a calculated one from the Alexandria database"}, "ground_state": {"method": "r²SCAN+U", "program": "dft", "energy_above_hull_meV_per_atom": 164, "band_gap_eV": 0.23, "band_gap_with_spin_orbit_eV": 0.14, "magnetic_order": "antiferromagnetic"}, "notes_on_the_results": {"notes": ["With 1% less and more volume (steps of 0.01 in ln V), and the shape and atoms relaxed, in the same magnetic order, the pressure changes by +0.34 and −0.32 GPa, which is a bulk modulus of 32.8 GPa.", "The r²SCAN+U gap changes by −34 meV when squeezed and by +34 meV when stretched, so dE/d ln V is 3.38 eV and dE/dP is −103.1 meV per GPa.", "The gap stays direct, so the least direct gap has nearly the same slope.", "The integral of the spin density's size, which is 0.61 μB per atom, changes by −0.17% when squeezed and by +0.17% when stretched, so d ln m/d ln V is 0.17.", "Its elastic constants didn't settle whether the structure is mechanically stable, and these results are for it with its symmetry kept.", "Spin–orbit coupling may invert the bands, and these values, which leave it out, could then be far off.", "The remaining notes are on the crystal's structure and ground state.", "Another structure of this formula, one built by analogy in space group I4/mmm, lies 50 meV per atom below the crystal.", "The lowest calculated mixture of competing phases rests on the fitted energy of Cr, with which that metal's compounds are usually off by 0.1 eV for each of its atoms, and seldom by over 0.3. Alloys and other metal-rich compounds of Cr are left out in r²SCAN+U, and one of them might lower the mixture."]}, "run_times": {"this_property": ["r²SCAN+U relaxation in a fixed cell, 7 runs (16 atoms, 150 k-points, spin-polarised): from 9 s to 21 s (both of those: 1 step) on 16 vCPUs, summing to 95 s.", "r²SCAN+U single point with band energies, 3 runs (16 atoms, 150 k-points, bands at 67 k-points, spin-polarised): 13 to 53 s each on 16 vCPUs (Intel Xeon), summing to 84 s.", "Together these used 48 vCPU-minutes."]}}